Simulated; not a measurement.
{"formula": "La4CoBiSb", "space_group": "Cmcm", "property": "electric field gradients and quadrupole couplings", "method": {"name": "r²SCAN+rVV10", "program": "dft", "known_error": "In our tests on 74 crystals, 83 quadrupole couplings of various elements lay typically 10% from the measured ones, and within 25% four times in five, though small ones can be far off."}, "notes": ["The gradients are for atoms at rest. Vzz is the tensor's principal value of largest size. A coupling is the size of eQVzz/h, for the isotope's tabulated quadrupole moment Q (Stone, IAEA, INDC(NDS)-0833, 2021, and for Bi arXiv:2503.19488). A site's number counts its element's sites in the structure's order. The gradients are calculated with harder PAW data than usual, which can change the gradients at elements other than Bi by about a tenth.", "Spin–orbit coupling is left out, which can move the gradients at and beside Bi and Sb. In our tests it moved some heavy elements' by next to nothing, and Bi's in Bi₂Se₃ by over half.", "The remaining notes are on the crystal's structure and ground state.", "r²SCAN puts the magnetic metals Cr, Fe and Co too low in energy beside many of their compounds, so one that has been made can seem unstable, most of all where that element is among its competing phases."], "caution": "Some of these results are doubtful; see the notes after them.", "structure": {"cell": {"a": 7.011, "b": 17.761, "c": 7.013}, "sites": [["La", "4c", 0, 0.0781, 0.25], ["La", "4c", 0, 0.4197, 0.25], ["La", "8d", 0.25, 0.25, 0], ["Co", "4c", 0, 0.2497, 0.25], ["Bi", "4c", 0, 0.6071, 0.25], ["Sb", "4c", 0, 0.8914, 0.25]], "relaxed_in": "r²SCAN+rVV10", "starting_structure": "a calculated one from the Alexandria database"}, "values": {"sites": {"La1": {"Vzz_1e21_V_per_m2": -12.4, "asymmetry": 0.03, "isotope": "139La", "quadrupole_coupling_size_MHz": 62.0, "highest_NQR_line_MHz": 13.3}, "La2": {"Vzz_1e21_V_per_m2": -11.7, "asymmetry": 0.05, "isotope": "139La", "quadrupole_coupling_size_MHz": 58.1, "highest_NQR_line_MHz": 12.4}, "La3": {"Vzz_1e21_V_per_m2": 28.2, "asymmetry": 0.59, "isotope": "139La", "quadrupole_coupling_size_MHz": 141, "highest_NQR_line_MHz": 29.0}, "Co": {"Vzz_1e21_V_per_m2": -13.5, "asymmetry": 0.0, "isotope": "59Co", "quadrupole_coupling_size_MHz": 137, "highest_NQR_line_MHz": 29.4}, "Bi": {"Vzz_1e21_V_per_m2": -4.95, "asymmetry": 0.04, "Vzz_axis": "along b (towards a neighbouring La)", "isotope": "209Bi", "quadrupole_coupling_size_MHz": 50.5, "highest_NQR_line_MHz": 8.41}, "Sb": {"Vzz_1e21_V_per_m2": -2.82, "asymmetry": 0.11, "isotope": "121Sb", "quadrupole_coupling_size_MHz": 37.0, "highest_NQR_line_MHz": 11.1}}}, "ground_state": {"method": "r²SCAN+rVV10", "program": "dft", "energy_above_hull_meV_per_atom": 33, "magnetic_order": "none"}, "notes_on_the_results": {"notes": ["By Löwdin's projections, Bi's p orbital along the axis of Vzz holds 1.28 electrons, and the two across it 1.29 each on average. These counts move charge from anions to cations, so they compare only between sites with like neighbours, and to about 0.03 electron. In our tests an imbalance of under 0.2 electron followed the gradient poorly.", "At La1, La2, La3, Co and Sb, a coarser mesh of k-points may change the gradient by up to a quarter, or by 0.04 × 10²¹ V/m² where it is small."]}, "run_times": {"this_property": ["r²SCAN+rVV10 single point with electric field gradients, 2 runs (14 atoms, 800 eV cutoff): 68 s (200 k-points) and 2.0 min (480 k-points) on 16 vCPUs (AMD EPYC).", "r²SCAN+rVV10 single point (14 atoms, 200 k-points): 30 s on 16 vCPUs (AMD EPYC).", "Together these used 58 vCPU-minutes."]}}